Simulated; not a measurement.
{"formula": "Na2LaBiSe4", "space_group": "P2/m", "property": "effective masses", "method": {"name": "r²SCAN+rVV10 without spin–orbit coupling or phonons, as the bare bands' conductivity masses, averaged over each edge's carriers at 300 K", "program": "The DFT code and BoltzTraP2 26.3.1", "known_error": "Without spin–orbit coupling, masses in compounds of Tl, Pb, Bi, Po or At can be far off, and in our tests on two lead chalcogenides were about four times the measured ones or more."}, "notes": ["A carrier's mass is the harmonic mean over directions.", "The distance to the next band is the least at one k-point, among the states within 0.1 eV of the edge.", "Spin–orbit coupling on its heavy atoms can change the masses markedly.", "Coordinates of k are in the reciprocal axes of the conventional cell.", "The remaining notes are on the crystal's structure and ground state.", "Without spin–orbit coupling, the gap in r²SCAN+rVV10 of a compound of Pb, Bi or Po can be far wider than the real one, as it is in PbTe and Bi₂Te₃.", "With spin–orbit coupling a gap in r²SCAN+rVV10 is usually too narrow, so it needn't be nearer the real one than the gap without."], "structure": {"cell": {"a": 7.382, "b": 4.268, "c": 7.337, "beta": 109.63}, "sites": [["Na", "1a", 0, 0, 0], ["Na", "1e", 0.5, 0.5, 0], ["La", "1f", 0, 0.5, 0.5], ["Bi", "1g", 0.5, 0, 0.5], ["Se", "2m", 0.2526, 0, 0.743], ["Se", "2n", 0.2573, 0.5, 0.2573]], "relaxed_in": "r²SCAN+rVV10", "starting_structure": "a calculated one from the Alexandria database"}, "values": {"electron_mass_mₑ": 0.34, "electron_masses_by_direction_mₑ": {"along b": 0.18, "along a": 0.45, "normal to the ab plane": 0.93}, "electron_density_of_states_mass_mₑ": 0.54, "effective_density_of_conduction_states_at_300_K_per_cm3": 9.8e+18, "conduction_bottom_at": "zone-boundary point k = (0, 0, 0.5)", "distance_to_the_next_conduction_band_eV": 0.88, "hole_mass_mₑ": 0.55, "hole_masses_by_direction_mₑ": {"at 14° from a": 0.27, "at 14° from the normal to the ab plane": 0.99, "along b": 1.5}, "hole_density_of_states_mass_mₑ": 0.7, "effective_density_of_valence_states_at_300_K_per_cm3": 1.5e+19, "valence_top_at": "zone-boundary point k = (0, 0.5, 0)", "distance_to_the_next_valence_band_eV": 0.54}, "ground_state": {"method": "r²SCAN+rVV10", "program": "dft", "energy_above_hull_meV_per_atom": 4, "magnetic_order": "none"}, "run_times": {"this_property": ["r²SCAN+rVV10 single point with band energies, 5 runs (8 atoms, 48 k-points): from 6 s (bands at 75 k-points) to 36 s (bands at 261 k-points) on 16 vCPUs, summing to 77 s.", "BoltzTraP2, band interpolation and Boltzmann transport (8 atoms, 4 bands, 567 irreducible k-points): 6 s on 4 vCPUs (AMD EPYC).", "Together these used 21 vCPU-minutes."]}}